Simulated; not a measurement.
{"formula": "La2Ag2Ti3O10", "space_group": "I4/mmm", "property": "relaxed structure and formation energy", "method": {"name": "r²SCAN", "program": "dft", "known_error": "On oxides and halides in our tests, it missed measured formation enthalpies by 0.07 eV per atom and volumes by 1% on average. Its competing phases and elements may have used one too. Put on one zero, their energies agreed within 0.13 meV per atom in nine of ten, but about one magnetic run in fifty ended in another state."}, "notes": ["A learned potential took the relaxation's first steps, and DFT finished it. No distortion of lower symmetry was looked for, except any that an order of spins or orbitals brings, so the crystal may be unstable against one.", "The hull is built from a list of measured and predicted phases of these elements, in the same method. Most of those were relaxed by a learned potential and then loosely by DFT, which in a few left the potential's cell as it was.", "In our tests the cohesive energies of 22 transition metals missed by 0.4 eV per atom on average, and a compound carries its elements' errors in proportion.", "A label such as Ti1 counts that element's sites, in the structure's order.", "Our list of phases has no other structure of this formula, so none was compared.", "r²SCAN puts Cu's and Ag's filled d levels too high, so such a compound's gap is typically 0.8 to 1.5 eV too narrow, and can close."], "caution": "Some of these results are doubtful; see the notes after them.", "structure": {"cell": {"a": 3.837, "c": 28.823}, "sites": [["Ag", "4e", 0, 0, 0.2869], ["La", "4e", 0, 0, 0.4253], ["Ti", "2a", 0, 0, 0], ["Ti", "4e", 0, 0, 0.1474], ["O", "4c", 0, 0.5, 0], ["O", "4e", 0, 0, 0.067], ["O", "4e", 0, 0, 0.2081], ["O", "8g", 0, 0.5, 0.1322]], "relaxed_in": "r²SCAN", "before_relaxation": {"source": "a measured one from the Crystallography Open Database", "space_group": "I4/mmm", "cell": {"a": 3.825, "c": 28.884}, "sites": [["Ag", "4e", 0, 0, 0.2872], ["La", "4e", 0, 0, 0.4249], ["Ti", "2a", 0, 0, 0], ["Ti", "4e", 0, 0, 0.1483], ["O", "4c", 0, 0.5, 0], ["O", "4e", 0, 0, 0.0653], ["O", "4e", 0, 0, 0.2087], ["O", "8g", 0, 0.5, 0.1344]]}}, "values": {"formation_energy_eV_per_atom": -2.933, "energy_above_hull_meV_per_atom": 38, "cohesive_energy_eV_per_atom": 6.23, "band_gap_eV": 2.17, "gap_is_direct": false, "least_direct_gap_eV": 2.52, "density_g_per_cm3": 6.24, "volume_Å3_per_atom": 12.48, "magnetic_order": "none", "dimensions_of_bonding": 3, "is_polar": false, "nearest_neighbours_Å": {"Ti–O": 1.75, "Ag–O": 2.27, "La–O": 2.54}, "neighbours": {"Ag": "5 O (1 at 2.27 and 4 at 2.72 Å) [4 more O at 3.02 Å]", "La": "12 O (4 at 2.54, 4 at 2.72 and 4 at 2.88 Å) [LaO₁₂ cuboctahedron]", "Ti1": "6 O (4 at 1.92 and 2 at 1.93 Å) [TiO₆ octahedron]", "Ti2": "6 O (1 at 1.75, 4 at 1.97 and 1 at 2.32 Å) [TiO₆ octahedron, uneven bonds, angles 77 to 103°]", "O1": "2 Ti at 1.92 Å (180° apart) and 4 La at 2.88 Å", "O2": "2 Ti at 1.93 and 2.32 Å (180° apart) and 4 La at 2.72 Å", "O3": "1 Ti at 1.75 Å and 5 Ag (1 at 2.27 and 4 at 2.72 Å)", "O4": "2 Ti at 1.97 Å (154° apart) and 2 La at 2.54 Å"}, "shortest_distances_of_other_pairs_Å": {"Ag–Ti": 3.31, "La–Ti": 3.43, "Ag–Ag": 3.45, "La–La": 3.84, "Ti–Ti": 3.84, "Ag–La": 3.99}, "lowest_mixture_of_other_formulas": [{"formula": "La2Ti4O11", "space_group": "C2/c", "share_of_atoms": 0.5, "formation_energy_eV_per_atom": -3.536, "structure_is_by_analogy": true}, {"formula": "La2Ti2O7", "space_group": "P2_1", "share_of_atoms": 0.324, "formation_energy_eV_per_atom": -3.639, "structure_is_from": "the Materials Project"}, {"formula": "Ag2O", "space_group": "Pn-3m", "share_of_atoms": 0.176, "formation_energy_eV_per_atom": -0.148, "structure_is_from": "the Materials Project"}], "energy_above_that_mixture_meV_per_atom": 38}, "measured": ["Measured at an unlisted temperature: a = 3.825 Å and c = 28.884 Å (Nippon Kagaku Kaishi, page 640, 1993; COD 1509663). The relaxed volume is 0.4% larger. In the measured cell, the relaxed fractional coordinates put every atom within 0.07 Å of its measured place.", "Measured: volume 12.43 Å³/atom (diffraction)."], "notes_on_the_results": {"notes": ["In a separate calculation of its elastic constants at 0 K, a strain lowered the structure's energy, so it came out mechanically unstable. These values are for it undistorted.", "The formation energy is relative to fcc Ag, double hcp La, ω-Ti (lower in r²SCAN than its usual form) and O₂ molecules.", "The relaxed crystal is itself among the listed phases, one from the Materials Project, and the Materials Project or the COD lists a sample in its space group.", "No moments survive from a start with parallel spins.", "The band gap is indirect, from the zone-boundary point k = (0.5, 0, 0.5) to Γ. The least direct gap lies at Γ. Here k is in the reciprocal axes of the conventional cell."]}, "run_times": {"relaxation_and_ground_state": ["r²SCAN single point, 2 runs (17 atoms): 11 s (49 k-points, spin-polarised) and 15 s (200 k-points) on 4 vCPUs (Intel Xeon).", "r²SCAN relaxation (17 atoms, 49 k-points, 7 steps): 17 s on 4 vCPUs (Intel Xeon).", "r²SCAN single point with band energies, 2 runs (17 atoms, 49 k-points): 12 s (bands at 33 k-points) and 14 s (bands at 44 k-points) on 4 vCPUs (Intel Xeon).", "Together these used 4.6 vCPU-minutes."]}}